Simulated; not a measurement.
{"formula": "CuP4O11", "space_group": "P-1", "property": "vacancy", "of": {"defect": "Cu vacancy", "site": ["Cu", "2i", 0.2551, 0.7734, 0.9842], "charge": 0}, "method": {"name": "r²SCAN supercell, relaxed in a fixed cell", "program": "dft", "known_error": "In 25 pure metals the vacancy's energy was 0.3 eV from the measured one on average and up to 1.1 eV off, and five vacancies other than O's in compounds with a gap were 0.2 to 1.1 eV too low; no alloy or metallic compound was checked, and of magnetic compounds only two oxides, whose O vacancies were 0.3 and 0.9 eV too high."}, "notes": ["It is in a ferromagnetic supercell of 128 atoms that repeats every 11.3 Å.", "In the compound the chemical potential of Cu is at most its element's, and wherever it is lower, the vacancy costs less by as much.", "Only the neutral defect was calculated, though in a crystal with a gap a charged one may cost less.", "An element's sites are numbered in the order in which the structure lists them.", "The remaining notes are on the crystal's structure and ground state.", "r²SCAN can choose the wrong magnetic order, or give one to a crystal that really has none."], "caution": "Some of these results are doubtful; see the notes after them.", "values": {"formation_energy_with_its_atom_put_in_its_element_eV": 4.74, "the_same_with_no_atom_moved_eV": 5.88, "element_as": "fcc Cu (space group Fm-3m)", "change_of_net_moment_muB": 1.0}, "structure": {"cell": {"a": 9.212, "b": 9.274, "c": 10.53, "alpha": 69.52, "beta": 70.53, "gamma": 89.46}, "sites": [["Cu", "2i", 0.227, 0.2733, 0.4994], ["Cu", "2i", 0.2551, 0.7734, 0.9842], ["P", "2i", 0.0924, 0.2385, 0.0953], ["P", "2i", 0.0937, 0.4528, 0.2514], ["P", "2i", 0.0944, 0.9019, 0.2367], ["P", "2i", 0.2381, 0.5845, 0.6125], ["P", "2i", 0.2554, 0.9195, 0.4371], ["P", "2i", 0.4103, 0.0937, 0.7143], ["P", "2i", 0.4189, 0.2364, 0.9296], ["P", "2i", 0.4503, 0.5808, 0.777], ["O", "2i", 0.0407, 0.7231, 0.9487], ["O", "2i", 0.0559, 0.198, 0.6879], ["O", "2i", 0.0731, 0.0797, 0.2224], ["O", "2i", 0.0788, 0.3522, 0.401], ["O", "2i", 0.0818, 0.5258, 0.7477], ["O", "2i", 0.1538, 0.3566, 0.1462], ["O", "2i", 0.1746, 0.0373, 0.4837], ["O", "2i", 0.1909, 0.6046, 0.1761], ["O", "2i", 0.1934, 0.9114, 0.0897], ["O", "2i", 0.1972, 0.8589, 0.3393], ["O", "2i", 0.2377, 0.24, 0.9611], ["O", "2i", 0.2549, 0.5307, 0.4948], ["O", "2i", 0.2485, 0.7674, 0.5705], ["O", "2i", 0.2924, 0.9581, 0.808], ["O", "2i", 0.3355, 0.6305, 0.8848], ["O", "2i", 0.3658, 0.536, 0.681], ["O", "2i", 0.3793, 0.2203, 0.5969], ["O", "2i", 0.3992, 0.323, 0.3154], ["O", "2i", 0.433, 0.9722, 0.3543], ["O", "2i", 0.4642, 0.1543, 0.0534], ["O", "2i", 0.4708, 0.1743, 0.8036], ["O", "2i", 0.4884, 0.4109, 0.8576]], "relaxed_in": "r²SCAN", "starting_structure": "a measured one from the Crystallography Open Database"}, "ground_state": {"method": "r²SCAN", "program": "dft", "energy_above_hull_meV_per_atom": 0, "magnetic_order": "ferromagnetic", "kind_of_order_is_decided_in_this_method": false}, "notes_on_the_results": {"notes": ["Of the sites that DFT relaxed, the cheapest is Cu2.", "Relaxing moves the nearest atoms: 5 O by 0.02 to 0.30 Å outwards. The distances that shorten by 0.4 Å or more, to under 3.6 Å, are 2 O–O from 3.52 to 3.08 Å and 1 O–O from 4.12 to 3.60 Å.", "The crystal's gap in r²SCAN is 1.48 eV, and the vacancy leaves 7.0 empty states in it, about 0.9 eV above the valence band, and 2.0 holes in the valence band or near it. Electrons or holes crowd the band of so small a cell, and an estimate of that, 0.86 eV, has been taken off the energy. Even so, the vacancy's energy can lie 0.5 eV from a lone one's.", "Many real oxides, nitrides and halides trap a hole on one or two anions beside a cation's vacancy, and a functional without exact exchange tends to spread it. So such a vacancy's empty levels may lie much deeper in the gap, and nothing here shows that it is a shallow acceptor.", "A learned potential (PET-OMat) gave DFT its first guesses, and found no other low minimum by pushing the atoms around this vacancy. From the undistorted crystal, DFT reached the same energy. Eight further starting structures for DFT had a new bond between two of the vacancy's anions. Those gave no clearly lower form. Also relaxed: Cu1, 0.17 eV higher (its largest move is O's 0.48 Å).", "The remaining notes are on the crystal's structure and ground state.", "The magnetic order is undecided, since the lowest states are too close to rank with confidence.", "Without a U, the gap in r²SCAN of a compound with moments on an open d shell can be several times too narrow."]}, "run_times": {"this_property": ["The learned potential PET-OMat, relaxations of a supercell with a vacancy (127 atoms, 2 defect positions): 11 min on 16 vCPUs (AMD EPYC).", "r²SCAN relaxation in a fixed cell, 13 runs (4 k-points, spin-polarised): from 74 s (127 atoms, 8 steps) to 4.2 min (127 atoms, 11 steps) on 16 vCPUs, summing to 33 min.", "r²SCAN single point, 18 runs (spin-polarised): from 11 s (64 atoms, 8 k-points) to 3.1 min (127 atoms, 12 k-points) on 16 vCPUs, summing to 15 min.", "Together these used 16 vCPU-hours.", "Its runs, timed or not, include those on the perfect crystal, but not any shared ones behind its element's energy."]}}